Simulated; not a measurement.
{"defect": "interstitial H", "place": "6.4 Å into the orthorhombic Hf₀.₅Zr₀.₅O₂ from interface 1, orthorhombic Hf₀.₅Zr₀.₅O₂(100) under amorphous Al₂O₃", "stack": "orthorhombic Hf₀.₅Zr₀.₅O₂(100) on amorphous Al₂O₃", "series": ["interstitial H in a stack of orthorhombic Hf₀.₅Zr₀.₅O₂(100) on amorphous Al₂O₃, by its depth at interface 2, orthorhombic Hf₀.₅Zr₀.₅O₂(100) over amorphous Al₂O₃"], "model": "The clean cell has 285 atoms and is 11.3 × 11.3 Å in the plane. It repeats 13 Å of orthorhombic Hf₀.₅Zr₀.₅O₂ and 11 Å of amorphous Al₂O₃, with no vacuum. The periodic stack has 13 Å of orthorhombic Hf₀.₅Zr₀.₅O₂(100), at its own lattice, and 11 Å of amorphous Al₂O₃, with two abrupt interfaces and no hydrogen. The crystal's longest axis is normal to the interfaces, so it is polarised along them, and not across them. The glass was melted and quenched between the crystal's faces, with springs to keep the crystal whole, on the learned potential NEP89, and then annealed on the learned potential PET-MAD, while a restraint kept the layers from polarising along the normal. This one was chosen from 8 that r²SCAN relaxed, by their energies, gaps, built-in fields and odd coordinations. It was made with Hf, of which Zr then replaced half, in an ordered pattern. r²SCAN aged it by keeping whichever of 322 local disturbances lowered it, and relaxed its atoms and its period. The disorder of so small a cell leaves a built-in field of about 0.3 V/nm in the orthorhombic Hf₀.₅Zr₀.₅O₂, in r²SCAN. It is one model of many possible local structures.", "method": "Plane-wave PAW DFT in our DFT code, with waves that fade out about a cutoff of 510 eV and end at 561, the one k-point (¼, ¼, ¼) and 0.01 eV of Gaussian smearing. The meta-GGA r²SCAN and the screened hybrid HSE06 each relaxed all the atoms, at a fixed lattice. The learned potential PET-MAD, which knows no charge, relaxed 70 starts near this site and proposed 31 forms. Rough neutral single points, and then the relaxed states' orbitals, suggested which charges could be stable with the Fermi level between about 0.0 and 5.8 eV on HSE06's scale below. No charge past ±4 was tried, nor past ±2 in a cell that differs from the clean one only by an O atom or an added H. r²SCAN relaxed the likeliest forms, and some that were built by rule, with the charge +1, 0 or −1. In each charge that it held, it also relaxed any new form among the lowest two that another learned potential found from those forms and 32 or more distortions. That search had two rounds, whose starts and forms are counted together, repeats included. The second had more and other distortions, and handed up to twice as many forms to r²SCAN. HSE06 relaxed the lowest of them and further starts, with the charge +1, 0 or −1. Each charge's lowest state was then solved again, in every functional, with a free spin and a search for lower electronic states. A charge counts only if it stays at the defect. Its periodic images are removed by this study's own solution of Komsa and Pasquarello's model, with a Gaussian charge and a fitted dipole between layers of calculated permittivity, lined up at the far atoms. As a check, HSE06 relaxed each state again in a cell of twice the area, without that search. A layer's band edges are calculated apart, in the same functional on a k-mesh, and lined up by the potential at its inner atoms. They are the bulk material's, and lack a thin layer's confinement, though a monolayer's are those of the lone sheet. A crystal's have r²SCAN's shift from spin–orbit coupling, which nothing else has, and a glass's lie in the tails of its bands. No energy has vibrations or temperature.", "known_errors": "Against 10 measured levels of dangling bonds at Si and SiC under SiO₂, HSE06 was 0.58 eV off on average (28% of the gap). That failed our check, as it did no better between like cases than predicting no change. On Si its +1/0 levels were on average 0.31 eV too low (28%), and its 0/−1 levels 0.13 eV too high (12%). On SiC those of a C adatom over a second-layer C, which may not be the measured centre, were 2.01 eV too high (62%). Against 46 measured levels of main-group defects in bulk crystals, placed in the middle of such stacks' channels, HSE06 gave a value for 43, and was 0.13 eV off on average (7% of the gap). That missed our marks, but beat predicting no change between like cases. Against 24 measured levels of transition metals placed likewise, HSE06 was 0.18 eV off on average (13% of the gap). That passed our check. Against 9 measured levels in insulators, which are less surely assigned, HSE06 gave a value for 7, and was 0.54 eV off on average (8% of the insulator's calculated gap), mostly too low. That missed our marks, but beat predicting no change between like cases. Against 36 measured valence offsets at insulators, HSE06 was 0.73 eV off on average (36% of their size), mostly too low. That missed our marks, but beat predicting no change between like cases. HSE06's isotropic hyperfine couplings were a median of 22% from 9 measured ones. That missed our marks, but beat predicting no change between like cases. A 4×4 k-mesh moved r²SCAN's formation energies of seven defects by up to 0.03 eV (about 1%) in a stack on Si that is 12 Å wide, and a Si vacancy's by 0.18 eV (about 5%) in one of 11 Å. The search for forms had one round unless the method says two, and it can miss a lower one, above all in a glass. After one round, a harder search put some charge over 0.1 eV lower in r²SCAN in 18 of 70 random defects, by 0.55 eV on average (19% of those formation energies) and up to 1.3. After two, a third round did so in 8 of 50 others, by 0.47 eV on average (23% of those formation energies) and up to 1.0. A state with fewer than two unpaired electrons had our DFT code's light search for lower electronic states, and its standard one lowered none of 180 such states. In 139 defects, VASP's r²SCAN levels on the same structures differed by 0.02 eV on average (0.8% of the first layer's HSE06 gap).", "notes": ["In HSE06's charge 0 the H is no atom or hydride, but still a proton on an anion, and each electron beyond charge +1 lies on the stack's own atoms beside it.", "In HSE06 the valence band of amorphous Al₂O₃ reaches into the gap of orthorhombic Hf₀.₅Zr₀.₅O₂, to 0.20 eV, so a level or a Fermi level under that lies in that band."], "conventions": "Edges, levels and orbitals count from each functional's own valence edge of orthorhombic Hf₀.₅Zr₀.₅O₂, where that layer comes nearest to the defect. A formation energy has the Fermi level there, and exchanges atoms with H₂ molecules. Atoms keep their numbers in the clean stack. The near atoms' places count from the defect's centre, with z across the layers. Each is at its periodic image nearest that, so a bond may cross the cell's edge. An IAO charge is an atom's charge in our DFT code's intrinsic atomic orbitals. A distortion includes any shift of whole layers against each other, which so small a cell can exaggerate.", "band_edges_eV": {"HSE06": {"orthorhombic Hf₀.₅Zr₀.₅O₂": {"valence": 0.0, "conduction": 5.57}, "amorphous Al₂O₃": {"valence": 0.2, "conduction": 5.64}}, "HISS": {"orthorhombic Hf₀.₅Zr₀.₅O₂": {"valence": 0.0, "conduction": 6.44}, "amorphous Al₂O₃": {"valence": 0.19, "conduction": 6.7}}, "TASK": {"orthorhombic Hf₀.₅Zr₀.₅O₂": {"valence": 0.0, "conduction": 5.2}, "amorphous Al₂O₃": {"valence": 0.3, "conduction": 6.42}}, "r²SCAN": {"orthorhombic Hf₀.₅Zr₀.₅O₂": {"valence": 0.0, "conduction": 4.45}, "amorphous Al₂O₃": {"valence": 0.28, "conduction": 4.65}}, "G₀W₀ from HSE06, in the bulk crystal, on HSE06's scale, with no like correction to the defect's levels": {"known_error": "G₀W₀'s edges aren't shown to be better than the hybrids'. It has no vertex terms or vibrations, its gap of Si is 1.41 eV, or 26% over the 1.12 measured at room temperature, and a start from r²SCAN made seven crystals' gaps 6 to 15% narrower.", "orthorhombic Hf₀.₅Zr₀.₅O₂": {"valence": -0.77, "conduction": 5.62}}}, "lowest held charges as the Fermi level rises through the gap of orthorhombic Hf₀.₅Zr₀.₅O₂": {"HSE06": ["+1", "−1"], "HISS": ["+1", "−1"], "TASK": ["+1", "−1"], "r²SCAN": ["+1", "−1"]}, "charge_transition_levels": [{"charges": "+1/0", "eV": {"HSE06": 5.15, "HISS": 5.93, "TASK": 4.83, "r²SCAN": 4.29}, "against orthorhombic Hf₀.₅Zr₀.₅O₂": {"in the gap": ["HSE06", "HISS", "TASK", "r²SCAN"]}, "in_HSE06": {"both_charges_can_be_the_lowest": false, "mass_weighted_distortion_angstrom_root_u": 2.8, "note": "The two charges differ in their bonds, so the distortion and any relaxation energy include that rebonding, which may have a barrier.", "from the edges of orthorhombic Hf₀.₅Zr₀.₅O₂, eV": {"over_valence": 5.15, "under_conduction": 0.42}, "from the edges of amorphous Al₂O₃, eV": {"over_valence": 4.95, "under_conduction": 0.49}, "at the fixed atoms of charge 0": {"vertical_level_eV": 3.72, "relaxation_energy_eV": 1.43}, "eV in a cell of twice the area": 5.16}}, {"charges": "+1/−1", "eV": {"HSE06": 3.88, "HISS": 4.54, "TASK": 3.38, "r²SCAN": 3.07}, "against orthorhombic Hf₀.₅Zr₀.₅O₂": {"in the gap": ["HSE06", "HISS", "TASK", "r²SCAN"]}, "in_HSE06": {"both_charges_can_be_the_lowest": true, "mass_weighted_distortion_angstrom_root_u": 6.4, "note": "The two charges differ in their bonds, so the distortion and any relaxation energy include that rebonding, which may have a barrier.", "from the edges of orthorhombic Hf₀.₅Zr₀.₅O₂, eV": {"over_valence": 3.88, "under_conduction": 1.68}, "from the edges of amorphous Al₂O₃, eV": {"over_valence": 3.68, "under_conduction": 1.76}, "eV in a cell of twice the area": 3.87}}, {"charges": "0/−1", "eV": {"HSE06": 2.62, "HISS": 3.15, "TASK": 1.93, "r²SCAN": 1.85}, "against orthorhombic Hf₀.₅Zr₀.₅O₂": {"in the gap": ["HSE06", "HISS", "TASK", "r²SCAN"]}, "in_HSE06": {"both_charges_can_be_the_lowest": false, "mass_weighted_distortion_angstrom_root_u": 4.9, "note": "The two charges differ in their bonds, so the distortion and any relaxation energy include that rebonding, which may have a barrier.", "from the edges of orthorhombic Hf₀.₅Zr₀.₅O₂, eV": {"over_valence": 2.62, "under_conduction": 2.95}, "from the edges of amorphous Al₂O₃, eV": {"over_valence": 2.42, "under_conduction": 3.02}, "at the fixed atoms of charge 0": {"vertical_level_eV": 5.67, "relaxation_energy_eV": 3.05}, "at the fixed atoms of charge −1": {"vertical_level_eV": 0.56, "relaxation_energy_eV": 2.06}, "eV in a cell of twice the area": 2.58}}], "U = E(q+1) + E(q−1) − 2E(q), in eV, by q": {"0": {"HSE06": -2.53, "HISS": -2.78, "TASK": -2.9, "r²SCAN": -2.44}}, "charge_states": [{"charge": "+1", "formation_energy_eV": {"HSE06": -2.63, "HISS": -3.25, "r²SCAN": -1.81}, "in_HSE06": {"net_spin_moment_mu_B": 0, "atoms": [{"atom": "H286", "bonds_angstrom": {"O55": 0.97}, "iao_charge": 0.36}], "new_bonds_angstrom": {"O55–H286": 0.97}, "largest_move_of_a_host_atom_angstrom": {"within 5 Å": 0.18, "beyond": 0.05}, "included_correction_for_periodic_images_eV": 0.04, "near_atoms_angstrom": {"H286": [0.07, 0.14, -0.33], "O55": [-0.27, 0.68, 0.4], "O61": [1.72, 0.38, -1.37], "Zr33": [0.36, -0.42, 2.36], "O76": [2.05, 0.25, 1.29], "O70": [0.93, -2.06, 1.01], "Zr24": [-2.27, 0.89, -0.43], "O59": [-2.03, -1.17, -0.94], "Hf28": [1.54, 2.01, -0.04], "O78": [0.57, -1.86, -1.66], "O87": [-0.9, 1.08, -2.14], "O90": [-1.41, -1.48, 1.73], "Hf29": [-0.87, -2.59, -0.03], "Zr22": [2.41, -1.39, -0.39], "Zr13": [0.26, -0.29, -3.1], "O96": [-0.85, 1.02, 3.09], "O56": [0.3, 3.36, -0.94]}}, "change of HSE06's formation energy in a cell of twice the area, eV": 0.0, "higher_forms_without_the_electronic_search": {"HSE06": [{"eV_higher": 0.07, "net_spin_moment_mu_B": 0, "new_bonds_angstrom": {"Zr13–H286": 2.42, "Hf20–H286": 2.33, "O59–H286": 0.98}}], "r²SCAN": [{"eV_higher": 0.06, "net_spin_moment_mu_B": 0, "new_bonds_angstrom": {"Zr13–H286": 2.43, "Hf20–H286": 2.33, "O59–H286": 0.98}}, {"eV_higher": 0.09, "net_spin_moment_mu_B": 0, "new_bonds_angstrom": {"Zr24–H286": 2.34, "Hf28–H286": 2.42, "O87–H286": 0.98}}, {"eV_higher": 0.48, "net_spin_moment_mu_B": 0, "new_bonds_angstrom": {"Hf28–H286": 2.18, "O61–H286": 1.02}}]}}, {"charge": "0", "formation_energy_eV": {"HSE06": 2.51, "HISS": 2.68, "r²SCAN": 2.48}, "in_HSE06": {"net_spin_moment_mu_B": 1, "atoms": [{"atom": "H286", "bonds_angstrom": {"O55": 1.0, "Zr33": 2.373}, "bond_angles_degrees": [78.3], "iao_charge": 0.3}], "new_bonds_angstrom": {"Zr33–H286": 2.37, "O55–H286": 1.0}, "largest_move_of_a_host_atom_angstrom": {"within 5 Å": 0.25, "beyond": 0.13}, "hirshfeld_spins": {"Zr33": 0.23, "Zr22": 0.17, "Hf29": 0.15, "O55": 0.08}, "hyperfine_couplings_MHz": [{"atom": "O55", "isotope": "O-17", "isotropic": -69.5, "principal_values": [-92.1, -58.5, -58.0]}, {"atom": "Zr33", "isotope": "Zr-91", "isotropic": 31.5, "principal_values": [18.5, 35.9, 40.2]}, {"atom": "H286", "isotope": "H-1", "isotropic": 3.3, "principal_values": [-16.3, -9.5, 35.9]}, {"atom": "O70", "isotope": "O-17", "isotropic": -15.5, "principal_values": [-32.8, -7.0, -6.8]}], "localised_orbitals": [{"eV": 4.04, "spin": "up", "filling": 1.0, "share_on_the_near_atoms": 0.86, "largest_shares": {"H286": 0.19, "Zr33": 0.16, "Zr22": 0.12, "Hf29": 0.1}}], "included_correction_for_periodic_images_eV": 0.0, "near_atoms_angstrom": {"H286": [0.0, 0.0, 0.0], "O55": [-0.32, 0.85, 0.43], "O61": [1.7, 0.4, -1.41], "Zr33": [0.35, -0.47, 2.3], "O76": [2.05, 0.23, 1.26], "Zr24": [-2.28, 0.89, -0.44], "O59": [-2.0, -1.16, -0.94], "Hf28": [1.51, 2.01, -0.06], "O78": [0.59, -1.9, -1.66], "O87": [-0.92, 1.09, -2.17], "O90": [-1.4, -1.49, 1.73], "Hf29": [-0.81, -2.57, 0.0], "Zr22": [2.32, -1.37, -0.36], "O70": [1.06, -2.26, 1.15], "Zr13": [0.26, -0.29, -3.07], "O96": [-0.83, 1.0, 3.12], "O56": [0.3, 3.37, -0.96]}}, "change of HSE06's formation energy in a cell of twice the area, eV": 0.02}, {"charge": "−1", "formation_energy_eV": {"HSE06": 5.13, "HISS": 5.83, "r²SCAN": 4.34}, "in_HSE06": {"net_spin_moment_mu_B": 0, "atoms": [{"atom": "H286", "bonds_angstrom": {"Hf29": 1.985, "Zr33": 2.006, "Zr22": 2.4}, "bond_angles_degrees": [98.6, 99.0, 106.0], "iao_charge": -0.23}], "new_bonds_angstrom": {"Zr22–H286": 2.4, "Hf29–H286": 1.98, "Zr33–H286": 2.01, "Hf39–O55": 2.49}, "largest_move_of_a_host_atom_angstrom": {"within 5 Å": 0.54, "beyond": 0.1}, "localised_orbitals": [{"eV": 0.94, "spin": "both", "filling": 1.0, "share_on_the_near_atoms": 0.85, "largest_shares": {"H286": 0.35, "O55": 0.14, "O70": 0.11}}], "included_correction_for_periodic_images_eV": 0.04, "near_atoms_angstrom": {"H286": [0.07, -0.74, 0.16], "O55": [-0.4, 1.26, 0.74], "Zr33": [0.29, -0.41, 2.13], "O61": [1.72, 0.41, -1.41], "Zr24": [-2.11, 0.85, -0.36], "O76": [2.04, 0.24, 1.21], "Hf28": [1.43, 2.01, -0.02], "O87": [-0.85, 1.09, -2.1], "O59": [-2.03, -1.18, -0.96], "Hf29": [-0.78, -2.52, -0.01], "O78": [0.63, -1.91, -1.71], "Zr22": [2.32, -1.35, -0.37], "O90": [-1.42, -1.51, 1.75], "O70": [1.12, -2.27, 1.18], "Zr13": [0.29, -0.3, -3.05], "O96": [-0.81, 0.96, 3.23], "O56": [0.34, 3.42, -0.98]}}, "change of HSE06's formation energy in a cell of twice the area, eV": -0.03, "higher_forms_without_the_electronic_search": {"HSE06": [{"eV_higher": 0.05, "net_spin_moment_mu_B": 0, "new_bonds_angstrom": {"Zr4–O93": 2.35, "Hf9–H286": 2.11, "Zr14–H286": 1.99, "Hf18–H286": 2.36}}], "r²SCAN": [{"eV_higher": 0.05, "net_spin_moment_mu_B": 0, "new_bonds_angstrom": {"Zr4–O93": 2.37, "Hf9–H286": 2.11, "Zr14–H286": 1.98, "Hf18–H286": 2.38}}, {"eV_higher": 0.22, "net_spin_moment_mu_B": 0, "new_bonds_angstrom": {"Zr11–O53": 2.46, "Hf18–H286": 2.07, "Zr23–H286": 1.97, "Hf29–H286": 2.45}}, {"eV_higher": 0.3, "net_spin_moment_mu_B": 0, "new_bonds_angstrom": {"Zr15–H286": 2.34, "Hf20–H286": 1.97, "Zr24–H286": 1.99, "Hf28–O87": 2.76}}, {"eV_higher": 0.57, "net_spin_moment_mu_B": 0, "new_bonds_angstrom": {"Zr3–O92": 2.43, "Hf8–H286": 2.18, "Zr13–H286": 1.94, "Hf19–H286": 2.36}}]}}], "agreement_of_the_functionals": {"formation_energies_of_one_sign": "3 of 3"}, "run_times": ["r²SCAN relaxation in our DFT code, 23 runs (285 to 286 atoms): 152 to 1,665 s each on 16 vCPUs (AMD EPYC, AMD EPYC 9755, Intel Xeon, Intel Xeon 6975P-C).", "search of the defect's forms with the learned potential PET-MAD, 2 runs (286 atoms): 301 to 374 s each on 16 vCPUs (AMD EPYC).", "r²SCAN single point with a search for lower states in our DFT code, 4 runs (285 to 286 atoms): 318 to 701 s each on 16 vCPUs (AMD EPYC, Intel Xeon).", "r²SCAN rough single points on the proposed forms in our DFT code, 6 runs (286 atoms): 157 to 989 s each on 16 vCPUs (AMD EPYC, Intel Xeon).", "relaxations with a learned potential, and not DFT, 6 runs (286 atoms): 11 to 18 s each on one shared H100.", "HSE06 relaxation in our DFT code, 5 runs (285 to 286 atoms): 455 to 685 s each on 16 vCPUs (AMD EPYC, Intel Xeon).", "HSE06 single point with a search for lower states in our DFT code (285 atoms): 51 s on one H200.", "HSE06 relaxation in our DFT code (286 atoms): 786 s on 32 vCPUs (AMD EPYC).", "HSE06 single point with a search for lower states in our DFT code, 6 runs (286 atoms): 1,404 to 6,137 s each on 32 vCPUs (AMD EPYC, AMD EPYC 9755, Intel Xeon).", "HISS single point with a search for lower states in our DFT code, 3 runs (286 atoms): 1,234 to 4,078 s each on 32 vCPUs (AMD EPYC, Intel Xeon).", "HISS single point with a search for lower states in our DFT code (285 atoms): 72 s on one H200.", "TASK single point with a search for lower states in our DFT code, 4 runs (285 to 286 atoms): 287 to 460 s each on 16 vCPUs (AMD EPYC, Intel Xeon).", "HSE06 relaxation in our DFT code, 4 runs (570 to 571 atoms): 32 to 101 s each on one H100."]}